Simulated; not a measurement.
{"formula": "BaF2", "space_group": "P6_3/mmc", "property": "band gap under pressure", "method": {"name": "r²SCAN, from cells of slightly less and more volume with the shape and atoms relaxed, at 0 K", "program": "dft", "known_error": "In our tests of r²SCAN on nine mostly stiff crystals without moments, the gap's dE/d ln V was on average 1.0 eV from the measured one and its dE/dP 7 meV per GPa, though a soft crystal's error per GPa can be many times that."}, "notes": ["The remaining notes are on the crystal's structure and ground state.", "A real form can lie above another if it is made at high pressure or temperature. DFT can also misrank two forms, as r²SCAN puts rutile above anatase, and hcp Co above bcc.", "The gap of a halide in r²SCAN is typically 25 to 35% too narrow, by our tests."], "caution": "Some of these results are doubtful; see the notes after them.", "structure": {"cell": {"a": 4.403, "c": 6.009}, "sites": [["Ba", "2c", "1/3", "2/3", 0.25], ["F", "2a", 0, 0, 0], ["F", "2d", "1/3", "2/3", 0.75]], "relaxed_in": "r²SCAN", "starting_structure": "a calculated one from the Materials Project"}, "values": {"gap_slope_with_pressure_meV_per_GPa": -37.3, "gap_slope_with_log_volume_eV": 2.17, "least_direct_gap_slope_with_log_volume_eV": 2.19, "hydrostatic_bulk_modulus_GPa": 58.2}, "measured": ["Measured: bulk modulus 67 GPa (Ni2In type).", "Measured: bulk modulus 133 GPa (Ni2In type)."], "ground_state": {"method": "r²SCAN", "program": "dft", "energy_above_hull_meV_per_atom": 95, "band_gap_eV": 6.65, "magnetic_order": "none"}, "notes_on_the_results": {"notes": ["With 2% less and more volume (steps of 0.02 in ln V), and the shape and atoms relaxed, the pressure changes by +1.24 and −1.09 GPa, which is a bulk modulus of 58.2 GPa. Each 1% of volume changes a by 0.14% and c by 0.71%.", "The r²SCAN gap changes by −46 meV when squeezed and by +41 meV when stretched, so dE/d ln V is 2.17 eV and dE/dP is −37.3 meV per GPa.", "The least direct gap changes by −46 meV when squeezed and by +42 meV when stretched, so its dE/d ln V is 2.19 eV and its dE/dP is −37.7 meV per GPa.", "In this method a strain lowers the structure's energy, so it is mechanically unstable, and these results are for it with its symmetry kept.", "The remaining notes are on the crystal's structure and ground state.", "The crystal lies 95 meV per atom above another structure of this formula, a measured one (COD 9009004) in space group Fm-3m."]}, "run_times": {"this_property": ["r²SCAN relaxation in a fixed cell, 5 runs (6 atoms, 486 k-points, 1 step): 8 to 10 s each on 4 vCPUs (AMD EPYC), summing to 45 s.", "r²SCAN single point with band energies, 3 runs (6 atoms, bands at 49 k-points): from 9 s (108 k-points) to 10 s (100 k-points) on 4 vCPUs (AMD EPYC), summing to 28 s.", "Together these used 4.9 vCPU-minutes."]}}